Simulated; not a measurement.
{"formula": "Na2CdSn", "space_group": "P6_3/mmc", "property": "orbital make-up of the electronic states", "method": {"name": "r²SCAN, with Löwdin's projections of the states", "program": "our DFT code", "known_error": "In our tests on 61 crystals, our DFT code and VASP agreed within 0.05 eV on a centre and 1 point on a share nine times in ten, but another choice of orbitals often changes a share by 10 to 60% of itself, and typically moves a centre by 0.1 eV, or by 0.3 for an early metal's d and 0.7 for a metal's p."}, "notes": ["Our DFT code projects the states on free atoms' orbitals, made orthogonal by Löwdin's method, and our own script averages over energy, so counts and shares are approximate.", "A shell's centre is the mean energy of the middle 80% of its filled states, over all its element's atoms, and its marks are the means around their 10% and 90% points. Its count includes its share of the bonds, so a formally empty shell has one too.", "In our tests against measurement (in arXiv:1505.05245 and arXiv:2007.11150), r²SCAN put the d states of Zn and Cd 1.6 to 3.2 eV too high.", "Energies are from the Fermi level, and states are counted down to −17 eV. A shell may have gaps between its marks, so its centre is a mean and needn't be a level. Weight in a distant band can pull a mark far out, and the centre too.", "Densities of states are of both spins, and are converged to about 5%, except beside narrow peaks and in dips. Those at the Fermi level are averaged over about 0.1 eV, so beside a steep edge they take in its tail.", "The rest of the states lies in shells that aren't named, such as most elements' outer s, or in no orbital, as between the atoms. Most metals' empty p shells aren't projected on, so their neighbours' counts and shares take in part of that weight.", "These states are calculated without spin–orbit coupling, which would split Sn 5p."], "caution": "The crystal's structure or ground state is in some doubt; see the notes after the results.", "values": {"filled_shells": {"Cd 4d": {"electrons_per_atom": 10.0, "centre_eV": -9.36, "lower_mark_eV": -9.6, "upper_mark_eV": -9.2}, "Sn 5s": {"electrons_per_atom": 1.7, "centre_eV": -7.27, "lower_mark_eV": -9.2, "upper_mark_eV": -3.8}, "Sn 5p": {"electrons_per_atom": 4.1, "centre_eV": -1.94, "lower_mark_eV": -4.2, "upper_mark_eV": -0.8}}, "states_at_the_fermi_level_per_eV_per_atom": 0.059, "mean_states_per_eV_per_atom_in_ranges_from_the_fermi_level": {"−1.5 to 0 eV": 0.36, "−0.3 to 0 eV": 0.087, "0 to 0.3 eV": 0.035, "0 to 1.5 eV": 0.26}, "shares_at_the_fermi_level_percent": {"Sn 5p": 65, "Cd 4d": 2, "the rest": 33}, "states_at_the_fermi_level_per_eV_per_atom_of_its_element": {"Cd 4d": 0.004, "Sn 5s": 0.0, "Sn 5p": 0.16}}, "structure": {"cell": {"a": 4.997, "c": 10.067}, "sites": [["Na", "4f", "1/3", "2/3", 0.5828], ["Cd", "2b", 0, 0, 0.25], ["Sn", "2c", "1/3", "2/3", 0.25]], "relaxed_in": "r²SCAN", "starting_structure": "a measured one from the Crystallography Open Database"}, "ground_state": {"method": "r²SCAN", "program": "our DFT code", "energy_above_hull_meV_per_atom": 0, "magnetic_order": "none"}, "notes_on_the_results": {"notes": ["Within 1.5 eV of the Fermi level the density of states, per eV and atom and averaged over about 0.1 eV, is highest (0.68) at −1.10 eV. It stays above half of that from −2.43 to −0.78 eV, which reaches beyond those 1.5 eV. Within 1.5 eV of the Fermi level it is lowest (0.033) at +0.15 eV.", "The remaining notes are on the crystal's structure and ground state.", "Only estimates put some other structures of this formula higher, so one may still be lower. They rest partly on a stored DFT result in our DFT code's r²SCAN+rVV10, shifted by a fit to the scale of our DFT code's r²SCAN, and partly on a structure that a learned potential relaxed, and DFT didn't.", "The ground state's bands, in r²SCAN, touch or overlap only slightly, and that functional can close a real gap."]}, "run_times": {"this_property": ["Our DFT code, r²SCAN single point with density of states (8 atoms, 256 k-points, 1,575-point k-mesh for the density of states): 28 s on 4 vCPUs (AMD EPYC)."]}}